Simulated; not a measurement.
{"series": "Loss of NCMe from MBr3(NCMe) as a neutral molecule, in the gas", "what_changes": "the central atom, M", "about": "These values are gathered from the members' own records, and the series may have further members that aren't given here. A pair of members is compared in the methods that have both. The methods disagree on it if two put it in opposite orders, each by more than any stated margin, and it's otherwise too close to tell if one is within that margin. Signs are counted likewise. A percentage is null where the mean size is within the margin. Agreement between methods doesn't show that they're right.", "quantities": [{"quantity": "the reaction's enthalpy at 298 K, in kJ/mol", "methods_and_checks": ["Single points, in Gaussian bases, on PBE0-D3(BJ) structures, with shared vibrational and spin–orbit terms. CCSD(T) is in a triple-zeta basis, with MP2's correction to quadruple zeta. A member may never have been made. The check that follows covers only the members that are marked as within it. On 25 measured binding enthalpies of neutral ligands (mostly CO on transition metals, and amines and ethers on group 13), ωB97M-V is off by a mean of 13 kJ/mol (12%), and misses the marks that were set beforehand."], "members": [{"member": "BBr3(NCMe)", "note": "It's within the check. ", "ωB97M-V": 43.8, "PBE0-D3(BJ)": 54.3, "r²SCAN-D4": 48.6, "ωB97M(2)": 44.5, "CCSD(T)": 41.6}, {"member": "AlBr3(NCMe)", "note": "It's within the check. ", "ωB97M-V": 112.0, "PBE0-D3(BJ)": 115.5, "r²SCAN-D4": 116.8, "ωB97M(2)": 112.7, "CCSD(T)": 112.3}, {"member": "GaBr3(NCMe)", "note": "It's within the check. ", "ωB97M-V": 76.4, "PBE0-D3(BJ)": 76.9, "r²SCAN-D4": 78.5, "ωB97M(2)": 79.4, "CCSD(T)": 78.4}, {"member": "InBr3(NCMe)", "note": "It's within the check. ", "ωB97M-V": 79.3, "PBE0-D3(BJ)": 76.4, "r²SCAN-D4": 79.2, "ωB97M(2)": 81.7, "CCSD(T)": 79.7}], "agreement": {"margin": 4.0, "all methods": {"on_each_member's_sign": {"agree": 4, "disagree": 0}, "on_each_pair's_order": {"agree": 5, "disagree": 0, "too_close_to_tell": 1}}, "PBE0-D3(BJ) against ωB97M-V": {"on_each_member's_sign": {"agree": 4, "disagree": 0}, "on_each_pair's_order": {"agree": 5, "disagree": 0, "too_close_to_tell": 1}, "mean_difference": 2.9, "mean_absolute_difference_as_percent_of_the_mean_size": 5.6, "mean_absolute_difference_in_changes_between_members_as_percent_of_their_mean_size": 20.8}, "r²SCAN-D4 against ωB97M-V": {"on_each_member's_sign": {"agree": 4, "disagree": 0}, "on_each_pair's_order": {"agree": 5, "disagree": 0, "too_close_to_tell": 1}, "mean_difference": 2.9, "mean_absolute_difference_as_percent_of_the_mean_size": 3.8, "mean_absolute_difference_in_changes_between_members_as_percent_of_their_mean_size": 8.4}, "ωB97M(2) against ωB97M-V": {"on_each_member's_sign": {"agree": 4, "disagree": 0}, "on_each_pair's_order": {"agree": 5, "disagree": 0, "too_close_to_tell": 1}, "mean_difference": 1.7, "mean_absolute_difference_as_percent_of_the_mean_size": 2.2, "mean_absolute_difference_in_changes_between_members_as_percent_of_their_mean_size": 4.1}, "CCSD(T) against ωB97M-V": {"on_each_member's_sign": {"agree": 4, "disagree": 0}, "on_each_pair's_order": {"agree": 5, "disagree": 0, "too_close_to_tell": 1}, "mean_difference": 0.125, "mean_absolute_difference_as_percent_of_the_mean_size": 1.6, "mean_absolute_difference_in_changes_between_members_as_percent_of_their_mean_size": 6.1}}}, {"quantity": "the length of the bond that breaks, in Å", "methods_and_checks": ["Relaxed in PBE0-D3(BJ), in the DFT code. On 33 measured gas-phase bond lengths, PBE0-D3(BJ) is off by a mean of 0.009 Å (0.5%), and passes the marks that were set beforehand."], "members": [{"member": "BBr3(NCMe)", "PBE0-D3(BJ)": 1.543}, {"member": "AlBr3(NCMe)", "PBE0-D3(BJ)": 1.967}, {"member": "GaBr3(NCMe)", "PBE0-D3(BJ)": 2.071}, {"member": "InBr3(NCMe)", "PBE0-D3(BJ)": 2.304}]}]}